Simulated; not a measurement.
{"material": "amorphous Si₉₁B₉ oxynitride with 71% N", "nominal_atomic_percent": {"B": 3.68, "N": 41.94, "O": 17.13, "Si": 37.25}, "how_its_cells_were_made": "The learned potential PET-MAD-S 1.6 cooled 6 melts of about 99 atoms (starting temperature 3700 to 4400 K) at 100 to 120 K/ps, with its pressure corrected to DFT's, to 45% of their starting temperature, and then to 300 K in a few ps. VASP, in r²SCAN+rVV10 without spin, then relaxed each glass's atoms and volume at 0 K. Springs kept the hot anions from pairing. So fast a quench leaves more disorder than a real glass has, and the composition may really crystallise or unmix.", "caution": "Some of these results are doubtful; see the notes after them.", "cells": 6, "density": {"method": "The volume that VASP's r²SCAN+rVV10 gave after the learned potential's quench.", "known_error": "It was 4% from the measured density (root mean square) in 45 oxide glasses and dense films.", "g_per_cm3": 2.86}, "thermal_conductivity": {"method": "Calculated by the harmonic theory of Allen and Feldman, in r²SCAN+rVV10 without spin, by our plane-wave PAW DFT code. That relaxed each cell's atoms again at its volume, to 0.003 eV/Å, and found its force constants by perturbation theory, at 500 eV and Γ. They were interpolated to 4×4×4 wavevectors, with the long-ranged forces of the Born charges. A mode's diffusivity sums its couplings to the others by the heat flux, and we gave that sum's delta function a Gaussian's standard deviation of 1.8 to 1.9 meV, which is four spacings of the lower half of the modes. The modes have Bose–Einstein statistics, and the structure is frozen at every temperature. Anharmonicity, the long free paths of sound waves, any electrons' heat and a film's interfaces are left out.", "known_error": "It usually reads low, and it failed its check on films. For about 55 bulk oxide glasses at room temperature, it gave a median 0.8 of the measured value, and 0.65 to 1.1 for eight in ten. About a quarter of those were measured as diffusivities, which we multiplied by our own heat capacities. For 19 oxide and nitride films the median was 0.8 too, but that range was 0.5 to 1.6, and it predicted the changes between one laboratory's films no better than assuming none. In–Zn and In–Ga–Zn oxides read 0.45 to 0.75, and no oxide of Hf or Zr could be checked. Other temperatures are nearly unchecked, and the cold values can be much lower still, as Si₃N₄'s was at 100 K.", "numerical_tests": "In tests on three to fourteen oxide cells each, other k-points, a higher cutoff or HSE06 moved the value at 300 K by under 2%. Twice the atoms moved Al₂O₃'s by 2%, and SiO₂'s by −1 ± 8%. VASP's force constants, with our own sum, agreed within 3% in two cells.", "cautions": ["Some of these results are doubtful; see the notes after them."], "at_300_k_w_per_m_k": 1.26, "its_standard_error_over_the_cells": 0.03, "by_cell_at_300_k_w_per_m_k": {"1": 1.23, "2": 1.25, "3": 1.37, "4": 1.28, "5": 1.22, "6": 1.19}, "thermal_diffusivity_at_300_k_mm2_per_s": 0.625, "by_temperature_w_per_m_k": {"100 K": 0.459, "150 K": 0.742, "200 K": 0.962, "250 K": 1.13, "300 K": 1.26, "400 K": 1.43, "500 K": 1.54, "600 K": 1.61}, "notes_on_the_results": {"cautions": ["In every cell, halving or doubling the Gaussian changes the value at 100 K by 13 to 19%."]}}, "minimum_thermal_conductivity": {"method": "Cahill and Pohl's formula, for comparison, with the speeds of sound from Voigt's averages of VASP's r²SCAN+rVV10 elastic constants. For those a learned potential proposed how the ions follow a strain.", "known_error": "For about 75 oxides and nitrides, the value at 300 K was a median 1.0 times the measured one, and 0.7 to 1.6 for eight in ten. Such cells' Young's moduli average about a fifth under the measured ones, so the speeds are probably a tenth low.", "longitudinal_and_transverse_speeds_km_per_s": [9.26, 5.35], "at_300_k_w_per_m_k": 1.5, "at_high_temperature_w_per_m_k": 2.2}, "thermodynamics": {"method": "Our harmonic sums over the same r²SCAN+rVV10 modes of our DFT code, at constant volume.", "known_error": "They weren't checked against measurements. They leave out anharmonicity, expansion, the glass transition and the configurational entropy.", "heat_capacity_j_per_g_k": {"100 K": 0.176, "150 K": 0.329, "200 K": 0.472, "250 K": 0.597, "300 K": 0.704, "400 K": 0.867, "500 K": 0.977, "600 K": 1.05}, "vibrational_entropy_at_300_k_j_per_k_and_mole_of_atoms": 10.4, "zero_point_energy_mev_per_atom": 112.0}, "vibrations": {"method": "Our sums over the same harmonic r²SCAN+rVV10 modes and Allen–Feldman diffusivities of our DFT code, with the cells pooled. A participation ratio is 1 where all atoms share a mode's energy equally.", "known_error": "They weren't checked against measurements. In four cells of various glasses, VASP's wavenumbers agreed within about 5 cm⁻¹ (root mean square). So small a cell describes the lowest band poorly, and overstates a localised mode's participation ratio.", "columns": ["per cent of the modes", "their mean diffusivity in mm²/s", "per cent of the conductivity at 300 K", "their mean participation ratio at Γ", "per cent of the infrared intensity at Γ, by the Born charges of every cell"], "by_wavenumber_per_cm": {"0 to 100": [1.0, 2.634, 7.5, 0.2, 0.0], "100 to 200": [7.8, 0.907, 19.6, 0.46, 0.3], "200 to 300": [11.5, 0.751, 22.2, 0.48, 1.2], "300 to 400": [13.1, 0.677, 20.5, 0.49, 2.8], "400 to 500": [11.8, 0.547, 13.0, 0.47, 5.9], "500 to 600": [8.3, 0.459, 6.4, 0.44, 5.3], "600 to 700": [8.2, 0.382, 4.3, 0.37, 6.8], "700 to 800": [8.5, 0.26, 2.4, 0.3, 12.2], "800 to 900": [8.1, 0.217, 1.5, 0.26, 22.5], "900 to 1000": [7.8, 0.227, 1.2, 0.21, 18.0], "1000 to 1100": [6.6, 0.254, 0.8, 0.2, 13.1], "1100 to 1200": [4.6, 0.226, 0.4, 0.14, 6.2], "1200 to 1300": [1.7, 0.129, 0.1, 0.05, 2.8], "1300 to 1400": [0.8, 0.071, 0.0, 0.03, 1.4], "1400 to 1500": [0.1, 0.036, 0.0, 0.02, 0.4], "1800 to 1900": [0.1, 0.011, 0.0, 0.02, 0.2], "1900 to 2000": [0.1, 0.031, 0.0, 0.02, 0.7]}}, "dielectric_response": {"method": "Perturbation theory in r²SCAN+rVV10 by our DFT code, on a shifted 2×2×2 mesh, with the ions' part from the harmonic modes at Γ. One soft mode can dominate that part in a cell, so these are medians over every cell.", "known_error": "These weren't themselves checked against measurements. In 356 oxide cells both constants were a median 2% above those of a method in VASP, whose static constant erred by about 25% against measured oxides. That one was 1.6 to 1.8 times too high for five of nine films with much La or Zr, and only 0.4 to 0.6 of the four highest measured constants, those of Nb₂O₅, SrTa₂O₆, LaLuO₃ and a bismuth borate.", "electronic_dielectric_constant": 3.48, "static_dielectric_constant": 7.11, "mean_born_charges_e": {"B": 2.07, "N": -2.29, "O": -1.94, "Si": 3.27}}, "notes_on_the_results": {"caution": ["In these cells, as last relaxed in r²SCAN+rVV10 by our DFT code, boron has only two neighbours within 2 Å at 3 of 22 sites. The learned potential's fast quench often leaves such atoms, which a real glass needn't have. In r²SCAN+rVV10, cells with them typically have a harmonic mode at 1,800 to 2,100 cm⁻¹, which cells without them lack."]}, "run_times": ["r²SCAN+rVV10 relaxation, perturbation theory with a field and Allen–Feldman sums in our DFT code, 6 runs (98 to 100 atoms): 344 to 469 s each on 16 vCPUs (AMD EPYC)."]}